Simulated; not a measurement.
{"material": "NbN on β-Ga₂O₃(-201)", "family": "contacts to zinc oxide and gallium oxide", "design": {"semiconductor": "beta-Ga2O3", "face": "(-201)", "contact": "NbN"}, "name": "NbN on β-Ga₂O₃(-201)", "semiconductor": "beta-Ga2O3", "semiconductor_face": "(-201)", "contact": "NbN", "contact_structure": "rock salt", "contact_space_group": "Fm-3m", "spin": "none, so any magnetic order is left out", "terminating_element": null, "segregated_element": null, "method": "Periodic cells of alternating semiconductor and contact, each with two interfaces and its own orientation of the contact, which takes the strain. The learned potential PET-MAD chose each cell's endings and arrangement. The DFT code then relaxed all but the semiconductor's middle in r²SCAN (PAW, 480 eV). A barrier joins r²SCAN's Fermi level to the bulk's HSE06 band edges through the electrostatic potential in that middle. It and the interface energy are means of the cell's two interfaces. The interface energy is against the bulk semiconductor and a bulk supercell of the strained contact that is free to distort, at the chemical potentials given, which are in the middle of any range that is left free, and against the pure element for any added atoms. That supercell has the area in which the cell was searched, and is at least 8 Å thick. The interface energy with no reservoir has each cell at the potentials that favour it least, of those that the two crystals allow. A relaxation has settled once its forces are under 0.12 eV/Å and the next step promises under 0.03 eV, or once they are under 0.35 eV/Å and two steps have gained under 0.03 eV.", "check_against_measurements": {"summary": "This method failed its comparison with measurements on such contacts. Against published electron barriers of 28 contacts on ZnO and β-Ga₂O₃, it was 0.57 eV off (root mean square), and 0.28 eV too low on average. The difference between two contacts was 0.75 eV off, which is worse than the 0.25 eV of predicting none, as it makes barriers vary with the metal far more than measured ones do. Compounds and interface energies are unchecked. That comparison came before the search was made to favour stoichiometric faces, and a rerun of most of its cases was still worse than predicting none. The calculated gaps of ZnO and β-Ga₂O₃ are only 2.50 and 4.19 eV, against a measured 3.35 (as quoted in Allen's thesis, University of Canterbury, 2008) and 4.88 (as quoted by Mock et al., Physical Review B 96, 245205, 2017), so hole barriers are probably too low. So these values are this method's, and aren't known to be a real contact's.", "properties": {}}, "notes": ["with one cell, the barrier is that of the arrangement found, and another search could give a different one", "every interface is clean and at 0 K; the search lets the outer 3 to 4 Å of each crystal mix, which for a reactive metal can take up most or all of the contact, as that may be only 11 Å thick", "the search is short and can miss the lowest arrangement, and the barriers have no image lowering or band bending", "the k-mesh is shifted to leave out the zone's centre, so states at a band's very edge aren't sampled; a negative barrier means that the Fermi level lies in the band, and its size is rough", "in choosing the cells, any more or less O than a stoichiometric face has was priced at whichever end of the semiconductor's range of chemical potentials favours it least"], "caution": "Some of these results are doubtful; see the notes after them.", "electron_barrier_eV": 0.05, "hole_barrier_eV": 4.14, "hse06_band_gap_eV": 4.19, "interface_energy_J_per_m2": 1.08, "interface_energy_with_no_reservoir_J_per_m2": 1.58, "values_are": "means over the cells", "cells_without_a_result": 0, "barrier_standard_error_eV": 0.27, "barrier_standard_error_is": "from the 0.27 eV by which such a contact's cells usually scatter", "chemical_potentials_against_the_elements_eV": {"Ga": -2.61, "O": -1.74, "Nb": -1.11, "N": -1.11}, "cells": [{"contact_face": "(110)", "contact_strains_percent": [2.6, -4.8], "area_angstrom2": 67.2, "formula": "Ga57N45Nb42O86", "electron_barrier_eV": 0.05, "hole_barrier_eV": 4.14, "interface_energy_J_per_m2": 1.08, "rough_electron_barriers_at_the_semiconductors_upper_and_lower_faces_from_the_field_in_its_middle_eV": null, "k_mesh": [4, 4, 1], "largest_force_eV_per_angstrom": 0.144, "relaxation_settled": true, "thickest_mixed_layer_angstrom": 0.0, "contact_atoms": 87, "contact_atoms_over_3.6_angstrom_from_the_semiconductors": 52, "structure_from_the_learned_potential": {"lattice_angstrom": [[-1.519, 7.369, 0.0], [-9.115, 0.0, 0.0], [1.331, -1.964, 36.764]], "species": ["Nb", "Nb", "N", "Nb", "N", "N", "N", "Nb", "Nb", "N", "Nb", "Nb", "N", "N", "N", "N", "N", "Nb", "Nb", "Nb", "Nb", "Nb", "N", "N", "N", "Nb", "N", "Nb", "N", "O", "O", "O", "O", "O", "Ga", "Ga", "Ga", "Ga", "Ga", "Ga", "O", "O", "O", "O", "O", "O", "O", "O", "O", "Ga", "Ga", "Ga", "Ga", "Ga", "Ga", "O", "O", "O", "O", "O", "O", "O", "O", "O", "Ga", "Ga", "Ga", "Ga", "Ga", "Ga", "O", "O", "O", "O", "O", "O", "O", "O", "O", "Ga", "Ga", "Ga", "Ga", "Ga", "Ga", "O", "O", "O", "O", "O", "O", "O", "O", "O", "Ga", "Ga", "Ga", "Ga", "Ga", "Ga", "O", "O", "O", "O", "O", "O", "O", "O", "O", "Ga", "Ga", "Ga", "Ga", "Ga", "Ga", "O", "O", "O", "O", "O", "O", "O", "O", "O", "Ga", "Ga", "Ga", "Ga", "Ga", "Ga", "O", "O", "O", "O", "O", "O", "O", "O", "O", "Ga", "Ga", "Ga", "Ga", "Ga", "Ga", "O", "O", "O", "O", "O", "O", "O", "O", "O", "Ga", "Ga", "Ga", "Ga", "Ga", "Ga", "O", "O", "O", "O", "O", "O", "O", "O", "O", "Ga", "Ga", "Ga", "Nb", "Nb", "Nb", "N", "N", "N", "N", "N", "Nb", "Nb", "N", "N", "N", "N", "N", "Nb", "Nb", "Nb", "Nb", "N", "Nb", "N", "N", "N", "Nb", "N", "Nb", "Nb", "Nb", "Nb", "Nb", "Nb", "Nb", "N", "N", "N", "N", "N", "Nb", "Nb", "Nb", "Nb", "Nb", "N", "N", "N", "N", "N", "Nb", "Nb", "Nb", "Nb", "Nb", "N", "N", "N", "N", "N"], "cartesian_positions_angstrom": [[-9.376, 5.712, -15.846], [-4.209, 7.132, -15.802], [-8.564, 2.028, -15.831], [-5.335, 4.338, -15.526], [-2.221, 6.452, -15.594], [-4.566, 0.649, -15.518], [-3.423, 3.478, -15.771], [-1.427, 2.784, -15.491], [-6.595, 1.222, -15.597], [-7.353, 5.021, -15.693], [-2.858, 4.872, -14.084], [-9.149, 0.674, -14.118], [-4.766, 5.757, -14.1], [-8.789, 7.05, -14.183], [-2.122, 1.2, -14.141], [-5.987, 2.842, -14.153], [-9.894, 4.388, -14.113], [-8.0, 3.446, -14.076], [-6.733, 6.501, -13.989], [-4.022, 2.19, -13.925], [-1.339, 2.718, -12.747], [-6.64, 1.329, -12.799], [-2.24, 6.451, -12.671], [-8.531, 2.06, -12.542], [-3.338, 3.494, -12.522], [-4.21, 7.068, -12.576], [-7.46, 4.986, -12.561], [-9.436, 5.899, -12.516], [-4.604, 0.651, -12.331], [-2.008, 1.309, -11.392], [-4.65, 5.5, -11.3], [-7.3, -0.062, -11.305], [-1.119, 4.311, -11.225], [-6.176, 2.603, -11.163], [-6.278, 4.539, -11.145], [-3.256, 4.281, -10.707], [-4.684, 1.394, -10.412], [-7.592, 1.341, -10.079], [-9.331, 3.947, -9.667], [-1.726, 1.242, -9.61], [-4.178, 3.01, -9.522], [-6.329, 5.4, -9.35], [-3.328, 0.448, -9.262], [-3.056, 5.517, -9.221], [-9.165, 0.588, -9.271], [-7.855, 2.986, -9.224], [-6.031, 0.798, -9.154], [-9.168, 5.654, -9.051], [-1.57, 2.942, -8.945], [-4.736, 6.085, -8.61], [-7.597, 6.446, -8.486], [-1.627, 6.344, -8.401], [-4.486, 2.866, -7.627], [-7.56, 2.896, -7.34], [-1.533, 2.953, -7.058], [-6.001, 3.789, -7.046], [-3.098, 3.832, -6.86], [-9.072, 3.85, -6.868], [-4.608, 6.166, -6.735], [-7.566, 6.229, -6.658], [-1.522, 1.187, -6.655], [-7.605, 1.211, -6.654], [-1.554, 6.199, -6.596], [-4.542, 1.279, -6.688], [-6.044, 0.6, -5.622], [-3.073, 0.56, -5.631], [-9.115, 0.549, -5.566], [-6.05, 5.22, -5.636], [-3.081, 5.24, -5.553], [-9.085, 5.264, -5.548], [-6.07, 6.985, -4.617], [-3.064, 6.967, -4.598], [-9.11, 6.975, -4.593], [-7.558, 4.548, -4.643], [-4.583, 4.584, -4.575], [-1.516, 4.535, -4.646], [-6.079, 2.082, -4.41], [-3.034, 2.082, -4.42], [-9.117, 2.085, -4.42], [-7.596, 2.919, -3.778], [-4.557, 2.919, -3.778], [-1.519, 2.919, -3.778], [-6.076, 6.838, -2.711], [-3.038, 6.838, -2.711], [-9.115, 6.838, -2.711], [-6.076, 0.329, -2.136], [-3.038, 0.329, -2.136], [-9.115, 0.329, -2.136], [-6.076, 5.181, -1.928], [-3.038, 5.181, -1.928], [-9.115, 5.181, -1.928], [-7.596, 2.778, -1.917], [-4.557, 2.778, -1.917], [-1.519, 2.778, -1.917], [-7.596, 4.521, -0.912], [-4.557, 4.521, -0.912], [-1.519, 4.521, -0.912], [-6.076, 1.811, -0.887], [-3.038, 1.811, -0.887], [-9.115, 1.811, -0.887], [-6.076, 3.554, 0.118], [-3.038, 3.554, 0.118], [-9.115, 3.554, 0.118], [-7.596, 1.152, 0.129], [-4.557, 1.152, 0.129], [-1.519, 1.152, 0.129], [-7.596, 6.003, 0.337], [-4.557, 6.003, 0.337], [-1.519, 6.003, 0.337], [-9.115, 6.863, 0.912], [-6.076, 6.863, 0.912], [-3.038, 6.863, 0.912], [-6.076, 3.413, 1.979], [-3.038, 3.413, 1.979], [-9.115, 3.413, 1.979], [-7.596, 4.273, 2.554], [-4.557, 4.273, 2.554], [-1.519, 4.273, 2.554], [-6.076, 1.755, 2.762], [-3.038, 1.755, 2.762], [-9.115, 1.755, 2.762], [-9.115, 6.722, 2.774], [-6.076, 6.722, 2.774], [-3.038, 6.722, 2.774], [-7.596, 1.096, 3.778], [-4.557, 1.096, 3.778], [-1.519, 1.096, 3.778], [-7.596, 5.754, 3.804], [-4.557, 5.754, 3.804], [-1.519, 5.754, 3.804], [-6.094, 0.122, 4.803], [-3.007, 0.12, 4.847], [-9.114, 0.147, 4.833], [-9.115, 5.102, 4.844], [-6.065, 5.134, 4.878], [-3.049, 5.1, 4.847], [-7.583, 2.574, 5.077], [-4.584, 2.542, 5.081], [-1.504, 2.537, 5.092], [-9.106, 3.444, 5.607], [-6.082, 3.467, 5.611], [-3.039, 3.417, 5.535], [-7.65, 7.293, 6.631], [-4.503, 7.308, 6.684], [-9.099, 0.054, 6.682], [-4.568, 0.708, 7.205], [-7.566, 0.902, 7.285], [-1.551, 5.697, 7.315], [-1.512, 0.826, 7.408], [-7.611, 5.627, 7.407], [-3.117, 3.247, 7.417], [-9.082, 3.267, 7.497], [-6.013, 3.364, 7.541], [-4.546, 5.735, 7.689], [-4.552, 2.234, 8.256], [-2.969, 4.972, 8.36], [-9.189, 5.01, 8.423], [-6.178, 5.11, 8.543], [-7.551, 2.397, 8.549], [-1.496, 2.358, 8.6], [-1.591, 4.126, 9.389], [-9.107, 6.571, 9.426], [-3.161, 1.625, 9.503], [-5.934, 1.705, 9.496], [-7.579, 4.117, 9.654], [-9.049, 1.8, 9.688], [-6.095, 6.539, 9.823], [-4.135, 4.095, 9.915], [-2.802, 6.542, 10.015], [-7.66, 7.37, 10.256], [-4.481, 7.304, 10.48], [-8.837, 0.131, 10.455], [-4.078, 2.605, 11.305], [-2.86, 4.884, 11.432], [-8.001, 3.775, 11.74], [-7.362, 0.2, 11.763], [-2.322, 1.402, 11.853], [-9.928, 4.478, 11.835], [-6.007, 2.981, 11.916], [-4.639, 5.939, 11.968], [-1.527, 2.829, 12.904], [-5.417, 4.544, 13.165], [-7.411, 5.225, 12.976], [-3.438, 3.684, 13.238], [-8.561, 2.372, 13.189], [-4.661, 0.771, 13.336], [-2.254, 6.595, 13.155], [-9.392, 5.968, 13.288], [-6.578, 1.409, 13.16], [-4.193, 7.366, 13.424], [-6.882, 6.503, 14.667], [-2.015, 1.674, 14.724], [-9.278, 0.658, 14.777], [-10.031, 4.356, 14.793], [-6.069, 2.918, 14.778], [-4.836, 5.869, 14.898], [-7.973, 3.879, 14.713], [-7.2, 0.193, 14.841], [-4.064, 2.225, 14.926], [-2.752, 5.346, 14.842], [-2.654, 0.165, 16.291], [-6.604, 1.624, 16.508], [-1.507, 2.884, 16.404], [-5.457, 4.344, 16.311], [-9.362, 5.959, 16.163], [-8.584, 2.328, 16.237], [-3.405, 3.804, 16.452], [-7.39, 5.219, 16.489], [-2.232, 6.679, 16.512], [-4.742, 0.623, 16.253], [-4.117, 2.153, 17.82], [-8.042, 3.628, 18.007], [-2.843, 5.217, 18.136], [-6.749, 6.828, 17.986], [-9.181, 0.932, 17.878], [-9.968, 4.512, 17.786], [-4.818, 5.949, 17.819], [-7.301, -0.038, 17.912], [-2.114, 1.474, 18.052], [-5.965, 3.168, 18.064], [-5.348, 4.659, 19.618], [-9.431, 5.803, 19.514], [-2.728, -0.091, 19.539], [-6.629, 1.549, 19.353], [-1.43, 3.138, 19.48], [-2.165, 6.817, 19.538], [-4.64, 0.848, 19.631], [-8.668, 2.144, 19.585], [-3.516, 3.584, 19.455], [-7.376, 5.265, 19.442]]}, "structure_relaxed_in_r2scan": {"lattice_angstrom": [[-1.519, 7.369, 0.0], [-9.115, 0.0, 0.0], [1.356, -1.978, 36.764]], "species": ["Nb", "Nb", "N", "Nb", "N", "N", "N", "Nb", "Nb", "N", "Nb", "Nb", "N", "N", "N", "N", "N", "Nb", "Nb", "Nb", "Nb", "Nb", "N", "N", "N", "Nb", "N", "Nb", "N", "O", "O", "O", "O", "O", "Ga", "Ga", "Ga", "Ga", "Ga", "Ga", "O", "O", "O", "O", "O", "O", "O", "O", "O", "Ga", "Ga", "Ga", "Ga", "Ga", "Ga", "O", "O", "O", "O", "O", "O", "O", "O", "O", "Ga", "Ga", "Ga", "Ga", "Ga", "Ga", "O", "O", "O", "O", "O", "O", "O", "O", "O", "Ga", "Ga", "Ga", "Ga", "Ga", "Ga", "O", "O", "O", "O", "O", "O", "O", "O", "O", "Ga", "Ga", "Ga", "Ga", "Ga", "Ga", "O", "O", "O", "O", "O", "O", "O", "O", "O", "Ga", "Ga", "Ga", "Ga", "Ga", "Ga", "O", "O", "O", "O", "O", "O", "O", "O", "O", "Ga", "Ga", "Ga", "Ga", "Ga", "Ga", "O", "O", "O", "O", "O", "O", "O", "O", "O", "Ga", "Ga", "Ga", "Ga", "Ga", "Ga", "O", "O", "O", "O", "O", "O", "O", "O", "O", "Ga", "Ga", "Ga", "Ga", "Ga", "Ga", "O", "O", "O", "O", "O", "O", "O", "O", "O", "Ga", "Ga", "Ga", "Nb", "Nb", "Nb", "N", "N", "N", "N", "N", "Nb", "Nb", "N", "N", "N", "N", "N", "Nb", "Nb", "Nb", "Nb", "N", "Nb", "N", "N", "N", "Nb", "N", "Nb", "Nb", "Nb", "Nb", "Nb", "Nb", "Nb", "N", "N", "N", "N", "N", "Nb", "Nb", "Nb", "Nb", "Nb", "N", "N", "N", "N", "N", "Nb", "Nb", "Nb", "Nb", "Nb", "N", "N", "N", "N", "N"], "cartesian_positions_angstrom": [[-9.391, 5.707, -15.942], [-4.193, 7.159, -15.834], [-8.591, 2.005, -15.803], [-5.348, 4.343, -15.524], [-2.219, 6.444, -15.605], [-4.552, 0.649, -15.484], [-3.428, 3.496, -15.796], [-1.444, 2.763, -15.457], [-6.589, 1.236, -15.581], [-7.357, 5.051, -15.683], [-2.837, 4.842, -14.063], [-9.185, 0.634, -14.019], [-4.749, 5.77, -14.141], [-8.796, 7.074, -14.257], [-2.139, 1.189, -14.142], [-5.961, 2.852, -14.146], [-9.885, 4.397, -14.131], [-7.973, 3.468, -14.09], [-6.762, 6.457, -13.949], [-3.985, 2.276, -13.944], [-1.317, 2.722, -12.739], [-6.642, 1.308, -12.81], [-2.242, 6.452, -12.647], [-8.52, 2.04, -12.464], [-3.298, 3.542, -12.455], [-4.188, 7.109, -12.657], [-7.412, 4.98, -12.556], [-9.38, 5.918, -12.596], [-4.6, 0.653, -12.343], [-2.013, 1.294, -11.375], [-4.669, 5.564, -11.246], [-7.283, -0.108, -11.27], [-1.004, 4.352, -11.273], [-6.159, 2.591, -11.145], [-6.244, 4.53, -11.133], [-3.299, 4.326, -10.71], [-4.667, 1.403, -10.436], [-7.578, 1.352, -10.131], [-9.271, 3.97, -9.735], [-1.698, 1.238, -9.622], [-4.184, 3.015, -9.492], [-6.318, 5.391, -9.267], [-3.301, 0.495, -9.171], [-3.04, 5.504, -9.18], [-9.136, 0.604, -9.222], [-7.844, 2.981, -9.21], [-6.03, 0.818, -9.129], [-9.145, 5.607, -8.947], [-1.516, 2.961, -8.98], [-4.72, 6.108, -8.631], [-7.588, 6.469, -8.482], [-1.606, 6.342, -8.408], [-4.495, 2.862, -7.636], [-7.562, 2.896, -7.362], [-1.524, 2.961, -7.126], [-6.005, 3.759, -6.976], [-3.094, 3.797, -6.822], [-9.065, 3.808, -6.78], [-4.598, 6.167, -6.707], [-7.567, 6.234, -6.624], [-1.518, 1.217, -6.606], [-7.602, 1.234, -6.601], [-1.554, 6.2, -6.578], [-4.544, 1.299, -6.634], [-6.042, 0.606, -5.625], [-3.069, 0.563, -5.64], [-9.116, 0.559, -5.573], [-6.05, 5.221, -5.639], [-3.08, 5.24, -5.565], [-9.087, 5.268, -5.546], [-6.066, 6.986, -4.592], [-3.061, 6.966, -4.578], [-9.115, 6.975, -4.572], [-7.556, 4.568, -4.593], [-4.581, 4.588, -4.548], [-1.52, 4.56, -4.59], [-6.078, 2.064, -4.361], [-3.034, 2.064, -4.371], [-9.115, 2.062, -4.362], [-7.596, 2.919, -3.778], [-4.557, 2.919, -3.778], [-1.519, 2.919, -3.778], [-6.076, 6.838, -2.711], [-3.038, 6.838, -2.711], [-9.115, 6.838, -2.711], [-6.076, 0.329, -2.136], [-3.038, 0.329, -2.136], [-9.115, 0.329, -2.136], [-6.076, 5.181, -1.928], [-3.038, 5.181, -1.928], [-9.115, 5.181, -1.928], [-7.596, 2.778, -1.917], [-4.557, 2.778, -1.917], [-1.519, 2.778, -1.917], [-7.596, 4.521, -0.912], [-4.557, 4.521, -0.912], [-1.519, 4.521, -0.912], [-6.076, 1.811, -0.887], [-3.038, 1.811, -0.887], [-9.115, 1.811, -0.887], [-6.076, 3.554, 0.118], [-3.038, 3.554, 0.118], [-9.115, 3.554, 0.118], [-7.596, 1.152, 0.129], [-4.557, 1.152, 0.129], [-1.519, 1.152, 0.129], [-7.596, 6.003, 0.337], [-4.557, 6.003, 0.337], [-1.519, 6.003, 0.337], [-9.115, 6.863, 0.912], [-6.076, 6.863, 0.912], [-3.038, 6.863, 0.912], [-6.076, 3.413, 1.979], [-3.038, 3.413, 1.979], [-9.115, 3.413, 1.979], [-7.596, 4.273, 2.554], [-4.557, 4.273, 2.554], [-1.519, 4.273, 2.554], [-6.076, 1.755, 2.762], [-3.038, 1.755, 2.762], [-9.115, 1.755, 2.762], [-9.115, 6.722, 2.774], [-6.076, 6.722, 2.774], [-3.038, 6.722, 2.774], [-7.596, 1.096, 3.778], [-4.557, 1.096, 3.778], [-1.519, 1.096, 3.778], [-7.596, 5.754, 3.804], [-4.557, 5.754, 3.804], [-1.519, 5.754, 3.804], [-6.094, 0.12, 4.795], [-3.014, 0.121, 4.83], [-9.114, 0.143, 4.817], [-9.114, 5.08, 4.802], [-6.067, 5.11, 4.83], [-3.048, 5.084, 4.799], [-7.585, 2.594, 5.03], [-4.587, 2.576, 5.013], [-1.503, 2.562, 5.033], [-9.108, 3.438, 5.622], [-6.084, 3.461, 5.627], [-3.04, 3.413, 5.535], [-7.639, 7.303, 6.656], [-4.523, 7.33, 6.7], [-9.098, 0.039, 6.696], [-4.572, 0.78, 7.152], [-7.572, 0.915, 7.24], [-1.546, 5.679, 7.289], [-1.512, 0.844, 7.351], [-7.597, 5.631, 7.389], [-3.114, 3.259, 7.378], [-9.087, 3.259, 7.481], [-6.023, 3.359, 7.519], [-4.563, 5.734, 7.637], [-4.55, 2.28, 8.287], [-2.978, 4.98, 8.346], [-9.175, 4.983, 8.443], [-6.175, 5.093, 8.56], [-7.559, 2.378, 8.567], [-1.507, 2.334, 8.622], [-1.605, 4.106, 9.372], [-9.133, 6.551, 9.412], [-3.158, 1.599, 9.454], [-5.954, 1.66, 9.459], [-7.601, 4.103, 9.6], [-9.067, 1.751, 9.647], [-6.113, 6.541, 9.797], [-4.196, 4.028, 9.772], [-2.824, 6.496, 9.944], [-7.691, 7.339, 10.27], [-4.491, 7.274, 10.498], [-8.865, 0.093, 10.47], [-4.103, 2.545, 11.279], [-2.913, 4.802, 11.349], [-7.981, 3.76, 11.776], [-7.387, 0.181, 11.756], [-2.324, 1.318, 11.803], [-9.987, 4.446, 11.843], [-6.017, 2.956, 11.855], [-4.593, 5.903, 11.936], [-1.559, 2.764, 12.854], [-5.41, 4.525, 13.13], [-7.398, 5.266, 12.926], [-3.408, 3.661, 13.219], [-8.59, 2.361, 13.2], [-4.655, 0.776, 13.263], [-2.25, 6.612, 13.152], [-9.409, 5.947, 13.252], [-6.597, 1.402, 13.209], [-4.192, 7.362, 13.449], [-6.829, 6.491, 14.581], [-1.994, 1.713, 14.743], [-9.247, 0.7, 14.71], [-10.008, 4.357, 14.784], [-6.076, 2.898, 14.738], [-4.801, 5.843, 14.888], [-7.977, 3.881, 14.676], [-7.166, 0.163, 14.823], [-4.067, 2.194, 14.881], [-2.705, 5.336, 14.834], [-2.662, 0.153, 16.273], [-6.6, 1.628, 16.495], [-1.445, 2.911, 16.455], [-5.466, 4.332, 16.252], [-9.344, 5.988, 16.122], [-8.549, 2.34, 16.244], [-3.413, 3.754, 16.414], [-7.379, 5.229, 16.441], [-2.208, 6.701, 16.464], [-4.763, 0.604, 16.218], [-4.096, 2.102, 17.823], [-8.002, 3.636, 17.993], [-2.834, 5.175, 18.103], [-6.694, 6.835, 17.972], [-9.182, 0.924, 17.855], [-9.924, 4.566, 17.776], [-4.791, 5.929, 17.792], [-7.258, -0.005, 17.901], [-2.105, 1.463, 18.032], [-5.908, 3.17, 18.02], [-5.325, 4.664, 19.606], [-9.407, 5.798, 19.497], [-2.74, -0.11, 19.521], [-6.611, 1.56, 19.38], [-1.441, 3.14, 19.435], [-2.168, 6.792, 19.501], [-4.637, 0.843, 19.644], [-8.684, 2.103, 19.558], [-3.515, 3.578, 19.463], [-7.339, 5.282, 19.421]]}}], "notes_on_the_results": {"why_null": "Values of rough_electron_barriers_at_the_semiconductors_upper_and_lower_faces_from_the_field_in_its_middle_eV that aren't known to be sound are left out.", "notes": ["at this strain the contact's ideal crystal is unstable, and distorts in the cell as it does in the bulk; the interface energy is rough, since a thin film needn't distort just as that bulk does, and each 0.03 eV an atom between them is worth about 0.3 J/m², or 29% of the interface energy", "at electron barriers under 0.31 eV the Fermi level is inside r²SCAN's own conduction band, whose electrons may hold the barrier up", "the search could add or remove atoms at the chemical potentials given, as if from a reservoir, and the interface energy includes what that gained; had the two crystals been their only source, with pure elements left over, the same cells would give 1.58 J/m², or less if those elements reacted in turn", "the valence edge is the highest level on the k-mesh, without spin–orbit coupling, so the gap and the hole barrier may be a little over this method's converged values"]}, "run_times": ["structure search with the learned potential PET-MAD (230 atoms): 835 s on 16 vCPUs (AMD EPYC).", "r²SCAN relaxation (230 atoms): 443 s on 16 vCPUs (AMD EPYC).", "r²SCAN single point (230 atoms): 1,778 s on 16 vCPUs (AMD EPYC).", "relaxation of the strained bulk contact with the learned potential PET-MAD (2 atoms): 15 s on 4 vCPUs (Intel Xeon).", "relaxations of a shaken bulk supercell with the learned potential PET-MAD (60 atoms): 85 s on 16 vCPUs (AMD EPYC).", "r²SCAN relaxation of a bulk supercell of the contact in the DFT code (60 atoms): 389 s on 16 vCPUs (Intel Xeon).", "r²SCAN single point of a bulk supercell of the contact in the DFT code, 2 runs (60 atoms): 46 to 149 s each on 16 vCPUs (AMD EPYC, Intel Xeon).", "r²SCAN single points of the bulk references in the DFT code (2 atoms): 3 s on 16 vCPUs (AMD EPYC)."]}